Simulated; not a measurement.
{"formula": "Cu2GeS3", "space_group": "Cc", "property": "the gap in a hybrid whose exact exchange follows the crystal's screening at every distance", "method": {"name": "a range-separated dielectric-dependent hybrid, starting from the crystal as relaxed in r²SCAN", "program": "dft", "run_in": "DD-RSH-CAM with spin–orbit coupling", "in_general": "DD-RSH-CAM (Chen et al., 2018, Phys. Rev. Materials 2, 073803) has full exact exchange at short range, and at long range a share 1/ε∞, by r²SCAN. Elements beyond Ni bring spin–orbit coupling, except beside some lanthanides. Zero-point motion is omitted. On 37 semiconductors without O or Cu, at measured cells, its mean error was 0.16 eV, and plain HSE06's 0.22. Many oxides' gaps are 0.5 to 1 eV too wide. The DFT code gives the permittivity, the screening and the levels. Our own scripts fit the range, and find the band edges, taking levels between the k-mesh's points from a like hybrid of shorter range.", "caveats": ["In our tests DD-RSH-CAM gives Cu₂O its measured gap, but makes those of CuCl, CuBr and CuI 0.5 to 0.8 eV too wide."]}, "notes": ["The DFT code calculated the crystal as relaxed in r²SCAN, with no atom moved, and made its orbitals self-consistent in the dielectric-dependent hybrid DD-RSH-CAM. Here its share of exact exchange falls from 100% at short range to 8.7% at long range, and the rest is PBE's. The share is half way down when two electrons are 0.38 Å apart.", "In our tests DD-RSH-CAM gives Cu₂O its measured gap, but makes those of CuCl, CuBr and CuI 0.5 to 0.8 eV too wide."], "values": {"band_gap_by_DD-RSH-CAM_in_eV": 1.49, "excess_of_the_least_direct_gap_over_the_band_gap_by_DD-RSH-CAM_in_eV": 0, "electronic_permittivity_by_r²SCAN": 11.52, "inverse_range_of_the_screening_in_Å⁻¹": 1.27}, "structure": {"cell": {"a": 6.423, "b": 11.211, "c": 6.443, "beta": 109.05}, "sites": [["Cu", "4a", 0, 0.0848, 0], ["Cu", "4a", 0.0043, 0.2521, 0.4993], ["Ge", "4a", 0.02, 0.4126, 0.0186], ["S", "4a", 0.3796, 0.0824, 0.1328], ["S", "4a", 0.3807, 0.2471, 0.6259], ["S", "4a", 0.384, 0.4155, 0.1243]], "relaxed_in": "r²SCAN", "starting_structure": "a calculated one from the Materials Project"}, "notes_on_the_results": {"notes": ["The share at long range is the inverse of the electronic permittivity, which by perturbation theory in r²SCAN is 11.5, the mean of the principal values 10.7, 11.4 and 12.4.", "The inverse range, μ = 1.27 Å⁻¹, is fitted to the screening, as calculated at 928 wavevectors in the random-phase approximation on r²SCAN's bands.", "Band gap in DD-RSH-CAM, with spin–orbit coupling: 1.49 eV, direct, at Γ. Without the coupling the band gap is 1.50 eV. The change that the coupling makes was found on a coarser k-mesh."]}, "run_times": {"this_calculation": ["r²SCAN DFPT permittivity and Born charges with their ground state (12 atoms, 192 k-points, further k-points of its own for the field's response): 94 s on 16 vCPUs (AMD EPYC).", "RPA@r²SCAN dielectric matrix at one q-point with its ground state (12 atoms, 3 k-points, 915 empty bands, 150 eV screening cutoff): 23 s on 16 vCPUs (AMD EPYC).", "DD-RSH-CAM single point, 2 runs (12 atoms): 42 s (36 k-points) and 1.7 min (80 k-points) on 16 vCPUs (AMD EPYC).", "DD-RSH-CAM's screened stand-in single point with band energies, 2 runs (12 atoms, bands at 5 k-points): 68 s (36 k-points) and 5.2 min (80 k-points) on 16 vCPUs (AMD EPYC).", "r²SCAN+SOC single point with band energies (12 atoms, 4×4×4 k-mesh, with a search for the band edges over many further k-points): 31 s on 16 vCPUs (AMD EPYC).", "DD-RSH-CAM+SOC single point (12 atoms, 36 k-points): 7.4 min on 16 vCPUs (AMD EPYC).", "DD-RSH-CAM's screened stand-in+SOC single point with band energies (12 atoms, 36 k-points, bands at 1 k-point): 4.4 min on 32 vCPUs (AMD EPYC).", "Together these used 7.3 vCPU-hours."]}}